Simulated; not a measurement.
{"formula": "CaLaNi2Sb2", "space_group": "P6_3/mmc", "property": "Bader charges", "method": {"name": "r²SCAN, with Bader's analysis of the density", "program": "our DFT code", "known_error": "In our tests on over 100 crystals, our DFT code's and VASP's mean charges of an element differed by 0.01 e in the median, and by about 0.3 e at most, in perchlorates, where our DFT code's match a calculation with all the electrons."}, "notes": ["A Bader charge is not an oxidation state: in a salt it's usually smaller, and in an alloy it also counts how the atoms share the space.", "Our own script averages the atoms' charges, and gives any maximum of the density on a bond between two like atoms of a non-metal or metalloid to those atoms.", "Electrons between the atoms, as in an electride, count as an atom's unless the density has a maximum there.", "The values leave out spin–orbit coupling."], "structure": {"cell": {"a": 4.33, "c": 17.217}, "sites": [["Ca", "2a", 0, 0, 0], ["La", "2b", 0, 0, 0.25], ["Ni", "4f", "1/3", "2/3", 0.1278], ["Sb", "4f", "1/3", "2/3", 0.6211]], "relaxed_in": "r²SCAN", "starting_structure": "a calculated one, made by putting other elements into a structure from the Materials Project or the Crystallography Open Database and relaxing it with the learned potential PET-OMat"}, "values": {"mean_charges_e": {"Ca": 1.43, "La": 1.57, "Ni": -0.53, "Sb": -0.96}, "mean_basin_volumes_Å3": {"Ca": 14.4, "La": 22.6, "Ni": 19.2, "Sb": 32.1}}, "ground_state": {"method": "r²SCAN", "program": "our DFT code", "energy_above_hull_meV_per_atom": 45, "magnetic_order": "none"}, "run_times": {"this_property": ["Our DFT code, r²SCAN single point with Bader charges (12 atoms, 432 k-points): 74 s on 4 vCPUs (Intel Xeon)."]}}